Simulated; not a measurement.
{"title": "Selective deposition: binding and first reactions of Ta(NtBu)(NMe₂)₃ [(tert-butylimido)tris(dimethylamido)tantalum] on bare W(110)", "notation": "A star marks what is bound to the surface. NtBu is tert-butylimido and NMe₂ is dimethylamido.", "series": [{"series": "Selective deposition: Ta(NtBu)(NMe₂)₃ [(tert-butylimido)tris(dimethylamido)tantalum] on each surface", "what_changes": "the surface"}, {"series": "Selective deposition: each precursor on bare W(110)", "what_changes": "the precursor"}], "method": {"slab": "The slab was cut from the bulk crystal, with 4 atomic layers. The lowest 2 are held at the bulk's places. For this record DFT relaxed all but the 32 held atoms of the slab's 64 (W₆₄), in a periodic cell of 10.95 by 10.95 Å at 109° (1.13 nm²) that is 30 Å high.", "dft": "Plane-wave PAW DFT, with a cutoff of 510 eV (around which the plane waves fade out), a 3×3 mesh of k-points centred on Γ, Gaussian smearing of 0.2 eV and a dipole correction. Each gas is one molecule in a box, at the same cutoff. Structures were converged on r²SCAN+rVV10's own forces, to 0.03 eV/Å unless a doubt says otherwise, by our optimiser, in which a learned potential only chooses the next point. Each energy is then a single point with a search for lower electronic states, magnetic ones included. The values in optB88-vdW, rev-vdW-DF2 and RPBE are such single points on r²SCAN+rVV10's structures, and not those methods' own minima or saddles. RPBE has no dispersion term, so can put a state that dispersion binds, as it does a large adsorbed molecule, far too high.", "search_for_poses": "Poses of the whole molecule were proposed by the learned potential PET-MAD-S 1.6.0 and another learned potential, from 240 starts and by brief heating. DFT relaxed 7 of the lowest. The bound state is the lowest that stayed whole, of those and of the reactions' own starts, and a lower one may exist.", "search_for_reactions": "The sorts of reaction were chosen by rule, from the molecule's groups and the face's sites. Each was searched with the potential PET-MAD (PET-MAD-S 1.6, learned from r²SCAN without spin), with D3(BJ) added, from many docked starts at a few sites of each kind and from the lowest poses, by climbing from half-made bonds and by driving them. DFT followed the likeliest paths of the likeliest sorts, going by their tops and by how firmly their products are held. A product is its own path's, and a lower one may lie at another site. A saddle has a negative curvature in DFT, and was followed down on both sides. No barrier was searched for between the gas, the bound state and a path's own start. A lower path, or another reaction altogether, may exist.", "warnings": "The optimiser's points go through the program's interface for dynamics, which can warn of a trajectory's energy whenever the search jumps to an unrelated structure. A real change of electronic state at a given structure shows against its single point, and is then listed as a doubt.", "states": "All of these are r²SCAN+rVV10's, unless a key names another method. An atom's number is its place in the cell, and a bonded neighbour is any atom within about 1.3 times the sum of the covalent radii, which at a saddle can be a mere contact. Energies count from the surface before the step, with any arriving gas far away. An imaginary wavenumber is from DFT's curvature along a direction that the optimiser's model gave, so its size is a lower limit. Where a molecule has no bound empty level, its LUMO is a state of its box. A d band's centre is taken from 10 eV below the Fermi level to 5 eV above. The dipole is the whole cell's, and is positive where its positive end is on top. Lists of vibrations hold the other atoms still, and so can give a smaller imaginary one. Positions are those of the molecule and the atoms that hold it, with the vacuum along +z."}, "known_errors": ["This method's transition states missed our check against measurements: r²SCAN+rVV10 put 18 of 19, mostly of small molecules on silicon and metals, lower against the gas than experiments do, and was off by 0.38 eV on average (76% of their mean size, or 3.7 decades in a rate at 250 °C), and rev-vdW-DF2 by 0.30 eV (59%). A second check judged r²SCAN+rVV10's mean errors by pass marks that we fixed beforehand. Its measurements are mostly of small molecules, and its desorptions mostly of weakly bound ones, near 200 K. The 55 free-energy barriers to desorption from metals were 22% off, mostly too high, which passes, but is no better than guessing one value for all (rev-vdW-DF2 was 30% off, mostly too low, and misses). Without Au and Ag r²SCAN+rVV10's error is 32%, which would miss. The 31 on bare oxides and graphite were 18% off, which passes (rev-vdW-DF2 was 29% off, and misses). The 20 prefactors of desorption were 1.5 decades off, mostly too high, which only just passes, but is no better than guessing one value for all. The 16 free-energy barriers to a first reaction on metals were 26% off, mostly too low, which misses (rev-vdW-DF2 was 26% off, mostly too low, and misses). The 14 free-energy barriers to a layer's decomposition on metals were 51% off, mostly too high, which misses, and is no better than guessing one value for all (rev-vdW-DF2 was 50% off, and misses). The worst was four times too high, in a perfect layer that left its fragments no free site, and 3 more layers gave no value. The 10 chances that a precursor reacts at a collision were 4.2 decades off, too high in 8, which misses, and is no better than guessing one value for all (rev-vdW-DF2 was 4.0 decades off, too high in 8, and misses). About half of those references are our estimates from the dose that saturates a face, whereas the calculation is for its best site. The 12 chances that H₂ or CH₄ reacts at a collision with a metal were 1.6 decades off, too high in 12, which passes (rev-vdW-DF2 was 1.0 decades off, too high in 10, and passes). The 43 full layers' densities were 27% off, which misses. On metals the outcome was right for 42 of 43 molecules that react on heating, and 18 of 27 that leave whole, which misses. Another 5 of its slowest cases hadn't ended. No rate was checked for a precursor of Mo, Ru or Hf, on a native oxide, or for any precursor on a layer.", "In r²SCAN+rVV10, 39 bound states moved by 0.02 eV on average (1% of the binding), and by 0.2 eV at most. The tops of 34 fastest reactions moved by 0.11 eV (11% of the barrier): four were lower by 0.1 to 0.5 eV, and three were higher, the worst by 0.8 and 1.2 eV. Once a slower reaction's top fell by 0.5 eV, which made it the fastest. Both searches share their potentials and their rules for sites, so they can miss the same path.", "Outside the rates, energies are electronic ones, extrapolated to no smearing, with no zero-point, thermal or entropy terms and no spin–orbit coupling. They hold for this slab and coverage, and the slab's size wasn't varied for this case.", "The face is one ideal slab, without steps, defects or impurities other than any that its description names, and it carries one such molecule in each cell.", "These are calculated steps on ideal slabs, and no forecast of whether or where a film grows, even where the methods agree. A rule that we built on such steps called 22 of 50 published cases of selective deposition rightly (44%), where always saying “no selectivity” gets 25."], "binding": {"value": {"quantity": "adsorption energy, which is negative where it binds. With its sign turned it's the barrier to desorption, if none lies in the way of adsorption", "eV": {"r²SCAN+rVV10": -4.6, "optB88-vdW": -4.01, "rev-vdW-DF2": -3.99, "RPBE": -0.32}, "agreement": "The slab's 3 methods with dispersion agree on the sign, and span 0.61 eV, or 13% of r²SCAN+rVV10's value. RPBE, without dispersion, has the same sign as r²SCAN+rVV10."}, "relaxed_poses_above_the_lowest_in_r²SCAN+rVV10_eV": "0.00, 0.00, 0.48, 0.55, 0.59, 0.61, 0.65. These are the relaxations' own energies, before any search for a lower magnetic state.", "held_by": "4 bonds between its Ta and the face's W and 3 bonds between its N and the face's W", "shortest_distances_Å": {"its Ta to the face's W": 2.68, "its N to the face's W": 2.01}, "its_most_stretched_bond": "Ta–N, by 15%", "states": {"the surface alone": {"bonded_neighbours_Å": {"W49": "10 W at 2.68 to 3.16", "W54": "10 W at 2.68 to 3.16"}, "bader_charges_e": {"W49": -0.06, "W54": -0.06}, "work_function_eV": 4.99, "d_band_centres_from_the_fermi_level_eV": {"W49": -0.2, "W54": -0.2}, "dipole_e_Å": 0.06}, "the free molecule": {"bonded_neighbours_Å": {"Ta65": "N70 1.78, N90 1.98, N99 2.00, N81 2.00", "N70": "C67 1.43, Ta65 1.78"}, "bader_charges_e": {"Ta65": 2.5, "N70": -1.31}, "homo_lumo_gap_eV": {"r²SCAN+rVV10": 4.19}}, "the bound molecule": {"bonded_neighbours_Å": {"W49": "Ta65 2.68, 10 W at 2.69 to 3.29", "W54": "N70 2.01, 10 W at 2.72 to 3.29, Ta65 2.90", "Ta65": "N81 2.03, N70 2.03, N90 2.27, N99 2.30, W49 2.68, W54 2.90, W53 3.11, W50 3.11", "N70": "C67 1.49, W54 2.01, Ta65 2.03"}, "bader_charges_e": {"W49": -0.17, "W54": 0.4, "Ta65": 1.86, "N70": -1.28, "sum over the atoms from the gas": -0.94}, "work_function_eV": 3.25, "dipole_e_Å": 1.14}}, "vibrations": {"method": "r²SCAN+rVV10, harmonic, with imaginary wavenumbers written as negative", "moving_atoms": "C10H27N4Ta", "zero_point_energy_less_the_reactants_eV": 0.02, "wavenumbers_per_cm": [3177, 3170, 3139, 3124, 3087, 3078, 3070, 3054, 3048, 3036, 3016, 3012, 2993, 2971, 2970, 2965, 2964, 2955, 2949, 2930, 2921, 2917, 2911, 2871, 2870, 2839, 2807, 1506, 1505, 1495, 1490, 1484, 1480, 1478, 1476, 1472, 1467, 1462, 1458, 1452, 1449, 1444, 1439, 1437, 1430, 1423, 1416, 1413, 1409, 1394, 1389, 1382, 1365, 1339, 1261, 1215, 1212, 1206, 1196, 1155, 1148, 1145, 1140, 1132, 1122, 1117, 1094, 1091, 1083, 1065, 1027, 1024, 1020, 1003, 958, 944, 934, 922, 920, 917, 896, 789, 586, 539, 531, 517, 513, 496, 463, 435, 429, 404, 396, 389, 370, 366, 348, 342, 328, 308, 292, 289, 279, 275, 263, 258, 256, 246, 240, 216, 209, 196, 188, 179, 161, 151, 144, 129, 115, 106, 102, 88, 75, 62, 55, 48]}, "positions_Å": "W49 3.63 5.13 12.64; W50 2.71 7.68 12.81; W53 6.34 5.15 12.80; W54 5.52 7.82 12.84; Ta65 4.39 6.21 14.97; C66 7.58 9.12 15.57; C67 6.12 8.79 15.88; C68 6.03 8.12 17.26; C69 5.43 10.16 16.03; N70 5.51 7.91 14.85; H71 8.16 8.28 15.17; H72 8.10 9.47 16.47; H73 7.67 9.97 14.87; H74 6.40 8.79 18.03; H75 6.63 7.20 17.29; H76 4.99 7.88 17.49; H77 4.51 10.11 16.61; H78 6.11 10.85 16.54; H79 5.21 10.61 15.05; C80 4.23 5.09 17.73; N81 3.65 4.99 16.41; C82 2.64 3.94 16.40; H83 4.52 4.10 18.11; H84 5.13 5.71 17.73; H85 3.53 5.52 18.46; H86 2.19 3.83 15.42; H87 1.84 4.15 17.13; H88 3.09 2.98 16.68; C89 1.37 6.79 15.52; N90 2.53 7.51 15.00; C91 2.52 8.80 15.70; H92 1.29 5.78 15.10; H93 0.43 7.33 15.28; H94 1.44 6.68 16.61; H95 2.71 8.66 16.78; H96 3.26 9.46 15.28; H97 1.53 9.27 15.59; C98 7.57 5.45 15.65; N99 6.34 4.98 15.00; C100 6.16 3.61 15.49; H101 7.76 6.49 15.40; H102 7.50 5.34 16.74; H103 8.44 4.85 15.32; H104 6.17 3.58 16.59; H105 5.21 3.18 15.15; H106 6.99 2.96 15.15"}, "reactions": [{"sort": "scission of one of its C–H bonds", "equation": "Ta(NtBu)(NMe₂)₃ → C₁₀H₂₆N₄Ta* + H*, by C–H scission", "reacting_bonds": {"where_the_path's_search_began": "at a C bonded to three H and one N, with the molecule's H brought to a W atom bonded to ten W, and its C to a W atom bonded to ten W", "bonds_to_break": ["C89–H92"], "pairs_that_the_search_drew_together": ["H92–W61", "C89–W50"]}, "outcome": "One saddle was found on the path. The product has a lower form, which a learned potential found and DFT relaxed, and the way to it wasn't calculated. The reaction energy is that form's.", "values": [{"quantity": "barrier, from the bound molecule to the highest saddle", "eV": {"r²SCAN+rVV10": 0.57, "optB88-vdW": 0.74, "rev-vdW-DF2": 0.61, "RPBE": 0.69}, "agreement": "The slab's 3 methods with dispersion span 0.17 eV, or 30% of r²SCAN+rVV10's value."}, {"quantity": "energy of the highest saddle, from the reactants apart", "eV": {"r²SCAN+rVV10": -4.03, "optB88-vdW": -3.26, "rev-vdW-DF2": -3.38, "RPBE": 0.36}, "agreement": "The slab's 3 methods with dispersion agree on the sign, and span 0.77 eV, or 19% of r²SCAN+rVV10's value. RPBE, without dispersion, has the opposite sign to r²SCAN+rVV10."}, {"quantity": "reaction energy with all the products on the surface, from the reactants apart", "eV": {"r²SCAN+rVV10": -5.89, "optB88-vdW": -4.92, "rev-vdW-DF2": -5.08, "RPBE": -1.34}, "agreement": "The slab's 3 methods with dispersion agree on the sign, and span 0.97 eV, or 16% of r²SCAN+rVV10's value. RPBE, without dispersion, has the same sign as r²SCAN+rVV10."}], "states": [{"state": "the path's start", "is": "a minimum", "energy_eV": -4.6, "lengths_Å": {"C89–H92": 1.09, "H92–W61": 2.6, "C89–W50": 3.15}, "bonded_neighbours_Å": {"W50": "N90 2.20, 10 W at 2.72 to 3.27, Ta65 3.11", "W61": "10 W at 2.66 to 3.13", "C89": "H92 1.09, H94 1.10, H93 1.10, N90 1.47", "H92": "C89 1.09"}, "bader_charges_e": {"W50": 0.35, "W61": -0.05, "C89": 0.35, "H92": -0.02, "sum over the atoms from the gas": -0.94}, "work_function_eV": 3.25, "dipole_e_Å": 1.14, "other_bonds_since_the_reactants": "W49–Ta65, W50–Ta65, W50–N90, W53–Ta65, W53–N99, W54–Ta65 and W54–N70 formed"}, {"state": "the saddle", "is": "a saddle", "energy_eV": -4.03, "lengths_Å": {"C89–H92": 1.29, "H92–W61": 1.83, "C89–W50": 2.82}, "imaginary_wavenumber_per_cm": 665, "bonded_neighbours_Å": {"W50": "N90 2.19, 10 W at 2.74 to 3.19, Ta65 3.16", "W61": "H92 1.83, C89 2.51, 10 W at 2.69 to 3.16", "C89": "H94 1.10, H93 1.20, H92 1.29, N90 1.46, W61 2.51, W62 2.59", "H92": "C89 1.29, W61 1.83"}, "bader_charges_e": {"W50": 0.34, "W61": 0.08, "C89": 0.11, "H92": -0.08, "sum over the atoms from the gas": -1.19}, "work_function_eV": 3.21, "dipole_e_Å": 1.17, "other_bonds_since_the_reactants": "W49–Ta65, W50–Ta65, W50–N90, W53–Ta65, W53–N99, W54–Ta65, W54–N70, W62–C89 and 1 more formed"}, {"state": "the path's end", "is": "a minimum", "energy_eV": -5.71, "lengths_Å": {"C89–H92": 2.87, "H92–W61": 1.91, "C89–W50": 2.37}, "bonded_neighbours_Å": {"W50": "N90 2.16, C89 2.37, 10 W at 2.76 to 3.21, Ta65 3.14", "W61": "H92 1.91, H94 2.12, C89 2.38, 10 W at 2.71 to 3.16", "C89": "H93 1.13, H94 1.13, N90 1.45, W62 2.32, W50 2.37, W61 2.38", "H92": "W61 1.91, W49 2.00, W64 2.00"}, "bader_charges_e": {"W50": 0.41, "W61": 0.28, "C89": -0.17, "H92": -0.48, "sum over the atoms from the gas": -1.75}, "work_function_eV": 3.23, "dipole_e_Å": 1.15, "other_bonds_since_the_reactants": "W49–Ta65, W49–H92, W50–Ta65, W50–N90, W53–Ta65, W53–N99, W54–Ta65, W54–N70 and 4 more formed"}, {"state": "the settled product", "bonded_neighbours_Å": {"W50": "N90 2.16, C89 2.36, 10 W at 2.77 to 3.23, Ta65 3.13", "W61": "H94 2.10, C89 2.35, 10 W at 2.70 to 3.14", "C89": "H93 1.13, H94 1.14, N90 1.45, W62 2.34, W61 2.35, W50 2.36", "H92": "W63 1.91, W64 2.02, W59 2.06"}, "bader_charges_e": {"W50": 0.41, "W61": 0.11, "C89": -0.18, "H92": -0.51}, "work_function_eV": 3.26, "dipole_e_Å": 1.14}], "vibrations_at_its_top": {"method": "r²SCAN+rVV10, harmonic, with imaginary wavenumbers written as negative", "moving_atoms": "C10H27N4Ta", "zero_point_energy_less_the_reactants_eV": -0.19, "wavenumbers_per_cm": [3213, 3157, 3117, 3105, 3089, 3088, 3080, 3071, 3056, 3040, 3019, 3010, 2990, 2976, 2966, 2953, 2951, 2938, 2930, 2918, 2907, 2897, 2889, 2830, 2830, 1890, 1794, 1568, 1506, 1496, 1494, 1489, 1485, 1483, 1476, 1473, 1471, 1465, 1462, 1458, 1449, 1446, 1431, 1421, 1417, 1416, 1412, 1405, 1388, 1386, 1364, 1333, 1263, 1236, 1210, 1207, 1193, 1153, 1148, 1145, 1140, 1135, 1125, 1118, 1098, 1093, 1085, 1073, 1067, 1022, 1020, 998, 974, 959, 945, 922, 920, 913, 895, 886, 883, 784, 645, 588, 540, 534, 513, 497, 453, 434, 426, 403, 396, 376, 370, 352, 342, 339, 308, 299, 290, 276, 270, 263, 257, 244, 236, 225, 210, 198, 193, 188, 179, 156, 149, 134, 131, 113, 109, 101, 92, 67, 63, 47, -30, -670]}, "positions_Å": {"the saddle": "W50 2.76 7.74 12.71; W53 6.34 5.15 12.81; W54 5.50 7.81 12.83; W61 0.91 5.18 12.67; W62 -0.02 7.73 12.69; Ta65 4.35 6.20 14.96; C66 7.35 9.28 15.61; C67 5.90 8.87 15.87; C68 5.83 8.22 17.26; C69 5.09 10.18 15.94; N70 5.38 7.92 14.85; H71 8.00 8.46 15.29; H72 7.79 9.73 16.51; H73 7.42 10.10 14.86; H74 6.10 8.95 18.03; H75 6.50 7.37 17.34; H76 4.81 7.89 17.47; H77 4.27 10.12 16.66; H78 5.74 11.01 16.25; H79 4.67 10.47 14.97; C80 4.27 5.13 17.76; N81 3.59 5.07 16.48; C82 2.50 4.12 16.56; H83 4.50 4.11 18.12; H84 5.21 5.67 17.70; H85 3.65 5.62 18.53; H86 1.99 4.01 15.60; H87 1.77 4.40 17.33; H88 2.89 3.12 16.83; C89 1.14 6.61 14.71; N90 2.38 7.37 14.83; C91 2.18 8.43 15.81; H92 1.68 5.51 14.30; H93 0.24 7.39 14.58; H94 0.78 6.22 15.69; H95 2.12 8.01 16.83; H96 3.01 9.12 15.76; H97 1.26 8.99 15.61; C98 7.50 5.54 15.69; N99 6.30 5.02 15.03; C100 6.15 3.64 15.53; H101 7.66 6.58 15.41; H102 7.41 5.47 16.78; H103 8.39 4.96 15.39; H104 6.16 3.63 16.63; H105 5.21 3.19 15.20; H106 6.99 3.01 15.20", "the settled product": "W50 2.73 7.70 12.79; W53 6.36 5.14 12.79; W54 5.51 7.80 12.83; W59 7.32 10.36 12.61; W61 0.92 5.15 12.67; W62 -0.03 7.77 12.64; W63 -0.87 10.32 12.65; W64 1.83 2.61 12.65; Ta65 4.37 6.14 14.95; C66 7.27 9.17 15.93; C67 5.78 8.82 15.89; C68 5.43 8.26 17.28; C69 5.02 10.12 15.62; N70 5.43 7.83 14.84; H71 7.44 10.02 16.59; H72 7.63 9.45 14.93; H73 7.89 8.34 16.27; H74 5.57 9.02 18.05; H75 6.10 7.43 17.52; H76 4.41 7.89 17.35; H77 5.06 10.81 16.47; H78 5.52 10.66 14.79; H79 3.98 9.97 15.35; C80 4.35 5.01 17.79; N81 3.65 5.07 16.52; C82 2.40 4.35 16.61; H83 4.47 3.97 18.12; H84 5.34 5.45 17.72; H85 3.80 5.54 18.58; H86 1.96 4.20 15.63; H87 1.67 4.87 17.25; H88 2.56 3.35 17.04; C89 1.22 6.77 14.34; N90 2.44 7.34 14.89; C91 2.10 8.26 15.98; H92 1.50 0.94 13.72; H93 0.33 7.35 14.73; H94 1.04 5.71 14.69; H95 1.69 7.70 16.83; H96 2.98 8.79 16.32; H97 1.36 9.00 15.65; C98 7.51 5.58 15.66; N99 6.33 5.01 15.01; C100 6.23 3.63 15.51; H101 7.66 6.60 15.32; H102 7.40 5.58 16.76; H103 8.41 4.99 15.43; H104 5.29 3.16 15.21; H105 7.08 3.01 15.14; H106 6.29 3.61 16.61"}}, {"sort": "scission of its Ta–NMe₂ bond", "equation": "Ta(NtBu)(NMe₂)₃ → Ta(NtBu)(NMe₂)₂* + NMe₂*", "reacting_bonds": {"where_the_path's_search_began": "with only the ligand brought to a W atom bonded to ten W", "bonds_to_break": ["Ta65–N90"], "pairs_that_the_search_drew_together": ["N90–W50"]}, "outcome": "One saddle was found on the path.", "values": [{"quantity": "barrier, from the bound molecule to the highest saddle", "eV": {"r²SCAN+rVV10": 0.28, "optB88-vdW": 0.29, "rev-vdW-DF2": 0.28, "RPBE": 0.13}, "agreement": "The slab's 3 methods with dispersion span 0.01 eV, or 4% of r²SCAN+rVV10's value."}, {"quantity": "energy of the highest saddle, from the reactants apart", "eV": {"r²SCAN+rVV10": -4.32, "optB88-vdW": -3.71, "rev-vdW-DF2": -3.72, "RPBE": -0.19}, "agreement": "The slab's 3 methods with dispersion agree on the sign, and span 0.61 eV, or 14% of r²SCAN+rVV10's value. RPBE, without dispersion, has the same sign as r²SCAN+rVV10."}, {"quantity": "reaction energy with all the products on the surface, from the reactants apart", "eV": {"r²SCAN+rVV10": -4.91, "optB88-vdW": -4.26, "rev-vdW-DF2": -4.29, "RPBE": -0.79}, "agreement": "The slab's 3 methods with dispersion agree on the sign, and span 0.65 eV, or 13% of r²SCAN+rVV10's value. RPBE, without dispersion, has the same sign as r²SCAN+rVV10."}], "notes": ["In the potential, 1 of the 24 paths that were found reached the product with no saddle."], "states": [{"state": "the saddle", "is": "a saddle", "energy_eV": -4.32, "lengths_Å": {"Ta65–N90": 3.12, "N90–W50": 2.09}, "imaginary_wavenumber_per_cm": 48, "bonded_neighbours_Å": {"W50": "N90 2.09, 10 W at 2.72 to 3.25, Ta65 3.30", "Ta65": "N70 1.97, N81 2.01, N99 2.14, W49 2.71, W54 2.89, W53 3.00, W50 3.30", "N90": "C91 1.46, C89 1.46, W50 2.09"}, "bader_charges_e": {"W50": 0.42, "Ta65": 1.77, "N90": -1.17, "sum over the atoms from the gas": -0.97}, "work_function_eV": 3.05, "dipole_e_Å": 1.27, "other_bonds_since_the_reactants": "W49–Ta65, W53–Ta65, W53–N99, W54–Ta65 and W54–N70 formed"}, {"state": "the path's end", "is": "a minimum", "energy_eV": -4.91, "lengths_Å": {"Ta65–N90": 3.95, "N90–W50": 2.27}, "bonded_neighbours_Å": {"W50": "N90 2.27, 10 W at 2.69 to 3.24, Ta65 3.45", "Ta65": "N70 1.94, N81 2.01, N99 2.12, W49 2.73, W54 2.91, W53 2.96, W50 3.45", "N90": "C89 1.47, C91 1.47, W62 2.16, W50 2.27"}, "bader_charges_e": {"W50": 0.29, "Ta65": 1.74, "N90": -1.19, "sum over the atoms from the gas": -1.06}, "work_function_eV": 2.95, "dipole_e_Å": 1.33, "other_bonds_since_the_reactants": "W49–Ta65, W50–Ta65, W53–Ta65, W53–N99, W54–Ta65, W54–N70 and W62–N90 formed"}]}, {"sort": "scission of its Ta–NtBu bond", "equation": "Ta(NtBu)(NMe₂)₃ → Ta(NMe₂)₃* + NtBu*", "reacting_bonds": {"where_the_path's_search_began": "with the molecule's Ta brought to a W atom bonded to ten W, and its N to a W atom bonded to ten W", "bonds_to_break": ["Ta65–N70"], "pairs_that_the_search_drew_together": ["Ta65–W53", "N70–W54"]}, "outcome": "One saddle was found on the path. The product has a lower form, which a learned potential found and DFT relaxed, and the way to it wasn't calculated. The reaction energy is that form's.", "doubts": ["Some of these results are doubtful; see the notes after them."], "values": [{"quantity": "barrier, from the bound molecule to the highest saddle", "eV": {"r²SCAN+rVV10": 0.82, "optB88-vdW": 0.83, "rev-vdW-DF2": 0.78, "RPBE": 0.98}, "agreement": "The slab's 3 methods with dispersion span 0.05 eV, or 6% of r²SCAN+rVV10's value."}, {"quantity": "energy of the highest saddle, from the reactants apart", "eV": {"r²SCAN+rVV10": -3.78, "optB88-vdW": -3.17, "rev-vdW-DF2": -3.21, "RPBE": 0.66}, "agreement": "The slab's 3 methods with dispersion agree on the sign, and span 0.61 eV, or 16% of r²SCAN+rVV10's value. RPBE, without dispersion, has the opposite sign to r²SCAN+rVV10."}, {"quantity": "reaction energy with all the products on the surface, from the reactants apart", "eV": {"r²SCAN+rVV10": -5.51, "optB88-vdW": -4.88, "rev-vdW-DF2": -4.88, "RPBE": -1.3}, "agreement": "The slab's 3 methods with dispersion agree on the sign, and span 0.63 eV, or 11% of r²SCAN+rVV10's value. RPBE, without dispersion, has the same sign as r²SCAN+rVV10."}], "states": [{"state": "the saddle", "is": "a saddle", "energy_eV": -3.78, "lengths_Å": {"Ta65–N70": 2.62, "Ta65–W53": 3.07, "N70–W54": 2.17}, "imaginary_wavenumber_per_cm": 86, "bonded_neighbours_Å": {"W53": "N99 2.18, 10 W at 2.68 to 3.31, Ta65 3.07", "W54": "N70 2.17, 10 W at 2.66 to 3.25, Ta65 2.79", "Ta65": "N81 2.01, N90 2.25, N99 2.33, N70 2.62, W49 2.68, W54 2.79, W50 2.95, W53 3.07", "N70": "C67 1.51, W55 2.11, W54 2.17, Ta65 2.62"}, "bader_charges_e": {"W53": 0.38, "W54": 0.2, "Ta65": 1.6, "N70": -1.3, "sum over the atoms from the gas": -1.26}, "work_function_eV": 3.1, "dipole_e_Å": 1.24, "other_bonds_since_the_reactants": "W49–Ta65, W50–Ta65, W50–N90, W53–N99, W55–N70 and W59–H73 formed"}, {"state": "the settled product", "bonded_neighbours_Å": {"W53": "N99 2.19, 10 W at 2.72 to 3.27, Ta65 3.02", "W54": "10 W at 2.66 to 3.26, Ta65 2.91", "Ta65": "N81 2.01, N99 2.19, N90 2.22, W49 2.55, W54 2.91, W50 2.96, W53 3.02", "N70": "C67 1.50, W59 2.07, W60 2.11, W55 2.20"}, "bader_charges_e": {"W53": 0.35, "W54": -0.17, "Ta65": 1.56, "N70": -1.35}, "work_function_eV": 3.36, "dipole_e_Å": 1.07}], "notes_on_the_results": {"doubts": ["In the saddle the molecule comes within 2.8 Å of its periodic image, so the values are those of a crowded layer."]}}], "rates": {"about": "Rates are by transition-state theory, from each named method's energies on r²SCAN+rVV10's structures, with a value for each temperature. The spread is the range of the methods' logarithms. rev-vdW-DF2 and optB88-vdW are close kin, so their agreement shows little. Gases are ideal, with their translation, rigid rotation, symmetry number and spin. Calculated vibrations are r²SCAN+rVV10's harmonic ones, of the whole molecule and of the surface's light atoms that it engages. A small imaginary one counts as real, and any under 50 cm⁻¹ is raised to that. Estimated vibrations come from a rule of ours, which turns a gas's rigid motions into soft vibrations and is fitted to calculated ones, so their prefactors are only typical ones. On 919 calculated states, most of them outside that fit, it misses the free energy's thermal part by 12% on average (about 13-fold in a rate at 280 °C), and by far more with bulky ligands, so it's shifted to match a like calculated state where there is one. Every site is taken to cover 0.2 nm², to match the calculated one, to ignore its neighbours and to trap each molecule that strikes it while it's empty. Desorption follows from that by detailed balance. “At once” marks a constant over kT/h, about 10¹³ s⁻¹, where this theory fails and no spread is given. A reaction's rate is how fast an unreacted site is converted for good, if that were its only reaction. A product can fall back until its by-product leaves, or until a further step uses it up, which is assumed to take a second. Only the time that a site spends unreacted is counted, so a rate can exceed that step's. An H atom that splits off an arriving molecule on a metal is assumed not to return. The rate includes the wait for a molecule, so it can't exceed the collisions, and methods that all reach that limit may still differ on the barrier. Tunnelling, other conformers and a weakly bound molecule's free gliding are left out, so the spread isn't the whole error. These are single steps on an ideal face, and not rates of growth.", "celsius": [150, 250, 350, 450], "gas_pressure_Pa": 10, "log10_collisions_with_a_site_per_second": [4.1, 4.1, 4.0, 4.0], "the_whole_molecule": {"vibrations": "calculated", "entropy_of_adsorption_J_per_mol_K_at_250_C_and_1_bar": -309, "desorption": {"log10_prefactor_per_second_at_250_C": 24.0, "arrhenius_activation_energy_eV_at_250_C": {"r²SCAN+rVV10": 4.59, "rev-vdW-DF2": 3.98, "optB88-vdW": 3.99}, "log10_rate_constant_per_second": {"r²SCAN+rVV10": [-30.7, -20.2, -13.1, -8.0], "rev-vdW-DF2": [-23.5, -14.4, -8.2, -3.8], "optB88-vdW": [-23.6, -14.5, -8.3, -3.9], "spread": [7.2, 5.8, 4.9, 4.2]}}, "log10_share_of_sites_taken_if_it_did_not_react": {"r²SCAN+rVV10": [0.0, 0.0, 0.0, 0.0], "rev-vdW-DF2": [0.0, 0.0, 0.0, 0.0], "optB88-vdW": [0.0, 0.0, 0.0, 0.0], "spread": [0.0, 0.0, 0.0, 0.0]}}, "reactions": [{"equation": "Ta(NtBu)(NMe₂)₃ → C₁₀H₂₆N₄Ta* + H*, by C–H scission", "vibrations": "calculated and estimated", "over_its_transition_state_from_the_bound_molecule": {"log10_prefactor_per_second_at_250_C": 13.4, "arrhenius_activation_energy_eV_at_250_C": {"r²SCAN+rVV10": 0.4, "rev-vdW-DF2": 0.44, "optB88-vdW": 0.57}, "log10_rate_constant_per_second": {"r²SCAN+rVV10": [8.6, 9.5, 10.1, 10.6], "rev-vdW-DF2": [8.2, 9.1, 9.8, 10.3], "optB88-vdW": [6.6, 7.9, 8.8, 9.4], "spread": [2.0, 1.6, 1.3, 1.2]}}, "log10_reverse_rate_constant_per_second": {"r²SCAN+rVV10": [-8.6, -4.7, -1.9, 0.0], "rev-vdW-DF2": [-6.6, -3.0, -0.6, 1.2], "optB88-vdW": [-6.1, -2.6, -0.2, 1.5], "spread": [2.5, 2.1, 1.7, 1.5]}, "log10_chance_that_a_colliding_molecule_reacts_before_it_leaves": {"r²SCAN+rVV10": [0.0, 0.0, 0.0, 0.0], "rev-vdW-DF2": [0.0, 0.0, 0.0, 0.0], "optB88-vdW": [0.0, 0.0, 0.0, 0.0], "spread": [0.0, 0.0, 0.0, 0.0]}, "log10_rate_per_site_per_second_if_it_were_the_only_reaction": {"r²SCAN+rVV10": [4.1, 4.1, 4.0, 4.0], "rev-vdW-DF2": [4.1, 4.1, 4.0, 4.0], "optB88-vdW": [4.1, 4.1, 4.0, 4.0], "spread": [0.0, 0.0, 0.0, 0.0]}}, {"equation": "Ta(NtBu)(NMe₂)₃ → Ta(NtBu)(NMe₂)₂* + NMe₂*", "note": "By r²SCAN+rVV10 at 450 °C its product mostly falls back, so its rate rests on the assumed further step, and would be higher if that is quicker, as when its parts move apart on the metal or one of them desorbs.", "vibrations": "calculated", "over_its_transition_state_from_the_bound_molecule": {"log10_prefactor_per_second_at_250_C": 13.3, "log10_rate_constant_per_second": {"r²SCAN+rVV10": [10.2, 10.8, 11.2, 11.5], "rev-vdW-DF2": [10.2, 10.8, 11.2, 11.5], "optB88-vdW": [10.0, 10.6, 11.1, 11.4], "spread": [0.2, 0.2, 0.1, 0.1]}}, "log10_rate_per_site_per_second_if_it_were_the_only_reaction": {"r²SCAN+rVV10": [4.1, 3.9, 3.6, 3.3], "rev-vdW-DF2": [4.0, 3.8, 3.5, 3.2], "optB88-vdW": [3.9, 3.6, 3.3, 3.0], "spread": [0.2, 0.3, 0.3, 0.3]}}, {"equation": "Ta(NtBu)(NMe₂)₃ → Ta(NMe₂)₃* + NtBu*", "vibrations": "calculated and estimated", "over_its_transition_state_from_the_bound_molecule": {"log10_prefactor_per_second_at_250_C": 13.3, "log10_rate_constant_per_second": {"r²SCAN+rVV10": [3.7, 5.6, 6.8, 7.7], "rev-vdW-DF2": [4.1, 5.9, 7.1, 7.9], "optB88-vdW": [3.5, 5.4, 6.7, 7.6], "spread": [0.6, 0.5, 0.4, 0.3]}}, "log10_rate_per_site_per_second_if_it_were_the_only_reaction": {"r²SCAN+rVV10": [3.6, 4.1, 4.0, 4.0], "rev-vdW-DF2": [3.8, 4.1, 4.0, 4.0], "optB88-vdW": [3.4, 4.0, 4.0, 4.0], "spread": [0.4, 0.1, 0.0, 0.0]}}]}, "run_times": ["placing of the adsorbate's starts, by geometry alone: 9 s on 4 vCPUs (AMD EPYC).", "relaxations with a learned potential, and not DFT, 2 runs (106 atoms): 3 to 47 s each on one shared H100.", "anneals by molecular dynamics, and relaxations with a learned potential, and not DFT, 4 runs (106 atoms): 29 to 96 s each on one shared H100.", "search for poses with the learned potential PET-MAD-S 1.6.0 and D3 (106 atoms): 1,258 s on 16 vCPUs (Intel Xeon).", "r²SCAN+rVV10 relaxation, with the learned potential PET-MAD choosing the steps, 11 runs (64 to 106 atoms): 95 to 1,208 s each on 16 vCPUs (AMD EPYC, Intel Xeon).", "r²SCAN+rVV10 single point, with a search for lower electronic states, 15 runs (64 to 106 atoms): 592 to 3,062 s each on 16 vCPUs (AMD EPYC, Intel Xeon).", "r²SCAN+rVV10 relaxation of a molecule in the DFT code, with the learned potential PET-MAD choosing the steps (42 atoms): 210 s on 16 vCPUs (AMD EPYC).", "r²SCAN+rVV10 single point of a molecule in the DFT code, with a search for lower electronic states (42 atoms): 53 s on 16 vCPUs (AMD EPYC).", "search for the step's paths with the learned potential PET-MAD and D3(BJ), 3 runs (106 atoms): 2,049 to 2,654 s each on 16 vCPUs (Intel Xeon).", "r²SCAN+rVV10 search for saddles and their ends in the DFT code, with the learned potential PET-MAD choosing the steps, 3 runs (106 atoms): 2,019 to 3,171 s each on 32 vCPUs (AMD EPYC).", "rev-vdW-DF2 single point of a molecule in the DFT code, with a search for lower electronic states (42 atoms): 107 s on 16 vCPUs (Intel Xeon).", "optB88-vdW single point of a molecule in the DFT code, with a search for lower electronic states (42 atoms): 33 s on 16 vCPUs (AMD EPYC).", "RPBE single point of a molecule in the DFT code, with a search for lower electronic states (42 atoms): 23 s on 16 vCPUs (AMD EPYC).", "rev-vdW-DF2 single point, with a search for lower electronic states, 4 runs (64 to 106 atoms): 276 to 524 s each on 16 vCPUs (AMD EPYC).", "optB88-vdW single point, with a search for lower electronic states, 4 runs (64 to 106 atoms): 333 to 604 s each on 16 vCPUs (AMD EPYC).", "RPBE single point, with a search for lower electronic states, 4 runs (64 to 106 atoms): 356 to 598 s each on 16 vCPUs (AMD EPYC, Intel Xeon).", "rev-vdW-DF2 single points on 3 structures in the DFT code, with a search for lower electronic states, 3 runs (106 atoms): 1,111 to 3,550 s each on 16 vCPUs (AMD EPYC, Intel Xeon).", "optB88-vdW single points on 3 structures in the DFT code, with a search for lower electronic states, 3 runs (106 atoms): 1,225 to 4,813 s each on 16 vCPUs (AMD EPYC, Intel Xeon).", "RPBE single points on 3 structures in the DFT code, with a search for lower electronic states, 3 runs (106 atoms): 1,160 to 3,948 s each on 16 vCPUs (AMD EPYC, Intel Xeon).", "r²SCAN+rVV10 force constants by finite differences in the DFT code, 13 runs (42 to 106 atoms): 2,234 to 15,147 s each on 16 vCPUs (AMD EPYC, Intel Xeon)."]}